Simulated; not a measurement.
{"formula": "BiIr4S8", "space_group": "C2/m", "property": "Mössbauer parameters", "of": {"nucleus": "193Ir"}, "method": {"name": "r²SCAN", "program": "dft", "known_error": "These runs use's own PAW data, which differ from the ground state's."}, "notes": ["Spin–orbit coupling is left out, which can move the gradients at and beside Bi and Ir. In our tests it moved some heavy elements' by next to nothing, and Bi's in Bi₂Se₃ by over half."], "structure": {"cell": {"a": 15.509, "b": 3.562, "c": 10.868, "beta": 127.84}, "sites": [["Bi", "2a", 0, 0, 0], ["Ir", "4i", 0.1593, 0, 0.8189], ["Ir", "4i", 0.3684, 0, 0.5364], ["S", "4i", 0.1006, 0, 0.569], ["S", "4i", 0.1691, 0, 0.3517], ["S", "4i", 0.2124, 0, 0.078], ["S", "4i", 0.4573, 0, 0.232]], "relaxed_in": "r²SCAN", "starting_structure": "a guess, made by putting other elements into another crystal's structure, and relaxing or resizing it with learned potentials"}, "values": {"sites": {"Ir1": {"isomer_shift_mm_per_s": -0.38, "quadrupole_splitting_mm_per_s": 1.52, "Vzz_1e21_V_per_m2": 9.37, "asymmetry": 0.58, "Vzz_axis": "at 80° to its shortest bond (to S)"}, "Ir2": {"isomer_shift_mm_per_s": -0.44, "quadrupole_splitting_mm_per_s": -0.65, "Vzz_1e21_V_per_m2": -4.09, "asymmetry": 0.47, "Vzz_axis": "along b"}}, "mean_isomer_shift_mm_per_s": -0.41}, "ground_state": {"method": "r²SCAN", "program": "dft", "energy_above_hull_meV_per_atom": 0, "magnetic_order": "none"}, "notes_on_the_results": {"notes": ["The parameters are for atoms at rest. Velocities are for the γ ray of 73 keV. The splitting has the sign of eQVzz, for the ground level's tabulated quadrupole moment Q of +751 mb (Stone, IAEA, INDC(NDS)-0833, 2021). A site's number counts its element's sites in the structure's order.", "By Löwdin's projections in the DFT code, Ir1's d orbitals hold 7.83 electrons, and dxy + dx²−y² − (dxz + dyz)/2 − dz² is −0.02, with z along the axis of Vzz; Ir2's d orbitals hold 7.81 electrons, and dxy + dx²−y² − (dxz + dyz)/2 − dz² is +0.03, with z along the axis of Vzz. These counts move charge from anions to cations, so they compare only between sites with like neighbours, and to about 0.03 electron. A positive imbalance makes Vzz more positive, but uneven p orbitals, which aren't counted, often outweigh it.", "The isomer shift is against Ir metal, from the density at the nucleus by a straight line that is fitted to the measured shifts of 7 sites. So few sites make the known error itself unsure, and five of them are complex ions, which we calculated in salts of our own choice.", "The remaining notes are on the crystal's structure and ground state.", "The crystal's relaxation began in space group C2 with 13 atoms in the primitive cell, and ended within 0.03 Å of the higher symmetry of space group C2/m."]}, "run_times": {"this_property": ["r²SCAN single point with electric field gradients (13 atoms, 800 k-points): 2.5 min on 4 vCPUs (Intel Xeon).", "r²SCAN single point with electric field gradients on a coarser k-mesh as a check (13 atoms, 400 k-points): 38 s on 4 vCPUs (Intel Xeon).", "r²SCAN single point (13 atoms, 400 k-points): 19 s on 16 vCPUs (AMD EPYC).", "Together these used 18 vCPU-minutes."]}}